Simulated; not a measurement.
{"formula": "NiFe2O4", "space_group": "Imma", "property": "a magnetic insulator's quasiparticle gap, and each spin's band edges", "method": {"name": "spin-polarised G₀W₀, starting from the crystal as relaxed in r²SCAN+U (U = 2.4 eV on Ni and 2.5 eV on Fe)", "program": "VASP 6.6.1; our DFT code", "settings": {"start": "r²SCAN+U"}, "as_run": ["The shifts are those of like states in PBEsol+U, at the edges' k-points and others near them in energy. They are found in a fixed potential, so any reordering of the d orbitals is left out."], "by_quantity": ["band gap, least direct gap: G₀W₀ from r²SCAN+U", "band gap: G₀W₀ from r²SCAN+U with spin–orbit coupling"], "spin_orbit_shift_from": {"band gap": "PBEsol+U"}, "in_general": "One step of many-body perturbation theory corrects each spin's band edges, in the ground state's magnetic order. Multiplets and phonons are left out, as is spin–orbit coupling unless named. Against 15 magnets' measured, mostly optical gaps, G₀W₀ from r²SCAN missed by 0.35 eV on average. From HSE06 it was near for Mn²⁺, and otherwise 0.8–1.8 eV too wide. In one more, nearly gapless in r²SCAN, both were far too narrow. VASP calculates every self-energy. Our own scripts extrapolate its results in mesh and basis, carry the basis's effect from state to state by a fit, interpolate between k-points, and add spin–orbit shifts from r²SCAN+U, or else PBEsol+U.", "caveats": ["In tests on several magnets, a second GW code with other pseudopotentials gave gaps up to 0.6 eV wider or narrower, which the stated numerical error doesn't cover.", "Iron's U was chosen here to suit measured enthalpies, one measured voltage and the measured band gap of Fe₂O₃.", "The real crystal is a cubic inverse spinel, with Ni and Fe mixed on the octahedral sites. This is an ordered model of it, in Imma, whose a and b axes lie at 45° to the cube's."]}, "caution": "Some of these results are doubtful; see the notes after them.", "values": {"band_gap_by_G₀W₀_from_r²SCAN+U_in_eV": 2.74, "least_direct_gap_within_one_spin_by_G₀W₀_from_r²SCAN+U_in_eV": 2.86, "splitting_of_the_conduction_edge_between_the_spins_by_G₀W₀_from_r²SCAN+U_in_eV": 0.73, "splitting_of_the_valence_edge_between_the_spins_by_G₀W₀_from_r²SCAN+U_in_eV": 0.09, "edges_in_opposite_spins_by_G₀W₀_from_r²SCAN+U": null, "band_gap_of_the_r²SCAN+U_run_from_which_G₀W₀_starts_in_eV": 1.73, "margin_from_the_conduction_edge_up_to_the_lowest_empty_d_level_by_G₀W₀_from_r²SCAN+U_in_eV": 0, "band_gap_by_G₀W₀_from_r²SCAN+U_with_spin–orbit_coupling_in_eV": 2.74, "splitting_of_the_conduction_edge_between_the_spins_by_G₀W₀_from_r²SCAN+U_with_spin–orbit_coupling_in_eV": 0.73, "margin_from_the_conduction_edge_up_to_the_lowest_empty_d_level_by_G₀W₀_from_r²SCAN+U_with_spin–orbit_coupling_in_eV": 0}, "structure": {"cell": {"a": 5.931, "b": 5.904, "c": 8.333}, "sites": [["Ni", "4a", 0, 0, 0], ["Fe", "4c", 0.25, 0.25, 0.25], ["Fe", "4e", 0, 0.25, 0.6211], ["O", "8h", 0, 0.0145, 0.2481], ["O", "8i", 0.2411, 0.25, 0.0095]], "relaxed_in": "r²SCAN+U (U = 2.4 eV on Ni and 2.5 eV on Fe)", "starting_structure": "a calculated one from the Materials Project"}, "notes_on_the_results": {"notes": ["G₀W₀ from r²SCAN+U, by VASP, on its structure and magnetic order from r²SCAN+U, with the screening's full dependence on frequency and without spin–orbit coupling or phonons. The start has a U of 2.5 eV on Fe and 2.4 eV on Ni, on which the result depends. G₀W₀'s self-energy takes that term's place.", "Band gap by G₀W₀: 2.74 eV, from the top of the valence bands at Γ in the majority spin to the bottom of the conduction bands at Γ in the other. The least direct gap within one spin is 2.86 eV, at the zone-boundary point k = (0, 0, 1). Here k is in the reciprocal axes of the conventional cell.", "The valence top of the majority spin lies 0.09 eV above the other spin's, and the conduction bottom of the minority spin lies 0.73 eV below the other spin's. So either spin may have the valence top, whichever is named here. In r²SCAN+U the two bottoms lie 0.75 eV apart.", "By their charge within the atoms' spheres, at the nearest k-points that were calculated, the states at the top are 58% O p and 22% Ni d, and those at the bottom 82% Fe d. Those at the other spin's bottom are 82% Fe d. In these runs r²SCAN+U's own gap is 1.73 eV, and these two states lie 1.77 eV apart in it. The electrons' permittivity ε∞, in the RPA on r²SCAN+U's orbitals, is 5.3 on the finest mesh. The quasiparticles' weights Z are 0.73 at the top and 0.68 at the bottom.", "Convergence: meshes of 4 and 16 k-points, with the screening and the empty bands cut off at 100 eV, put the two edge states 2.98 eV apart. Extrapolating the mesh changes that by +0.01 eV, and extrapolating the basis by −0.24 eV. These steps are numerical, and only their sum is G₀W₀'s gap. The basis's effect was found on a coarse mesh, with cutoffs of up to 370 eV, and carried to these states by a fit on their orbitals. The gap's numerical error is about ±0.07 eV, mostly from the basis. The error of the conduction bottoms' distance is about ±0.08 eV.", "With spin–orbit coupling and the spins along c, the gap is 2.74 eV and the two spins' conduction bottoms lie 0.73 eV apart. The shifts are those of like states in PBEsol+U, at the edges' k-points and others near them in energy. They are found in a fixed potential, so any reordering of the d orbitals is left out. Self-consistent r²SCAN+U was tried first, but didn't finish, or didn't reach this state or find its like levels."], "on_the_method": {"caveats": ["The gap's numerical error is about ±0.07 eV, mostly from the basis.", "The error of the conduction bottoms' distance is about ±0.08 eV."], "uncertainty_of_the_calculation": {"band gap": "0.07 eV"}}}, "run_times": {"this_calculation": ["Our DFT code, r²SCAN+U single point with band energies (14 atoms, 300 k-points, bands at 3 k-points, spin-polarised): 13 s on 16 vCPUs (AMD EPYC)."]}}